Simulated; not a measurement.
{"formula": "Sr2Co0.25Ca0.75WO6", "space_group": "P-1", "property": "random alloy", "of": {"alloy": "Sr2Co1-xCaxWO6", "x": 0.75}, "method": {"name": "r²SCAN+U (U = 2.3 eV on Co and 3 eV on W) on a special quasirandom cell of 120 atoms, at 0 K and without the entropy of mixing; the gap is HSE06's without spin–orbit coupling, from that cell's highest filled level to its lowest empty one", "program": "The DFT code, and icet 4.0 for the arrangement", "known_error": "In our tests on 44 magnetic insulators of 3d metals, HSE06 missed the measured gap, mostly an edge of absorption, by 0.7 eV on average, and was usually too wide."}, "notes": ["The gap is that of one small arrangement, whose outermost levels may lie on a few atoms, so it can differ in a larger cell.", "In our tests two codes' mixing energies differed by up to 1.3 meV per atom, which here would be 0.07 eV in the interaction parameter.", "r²SCAN+U can choose the wrong magnetic order for an end member, or give one to a crystal that really has none.", "The cell holds only 3 Co atoms, so it is a rough stand-in for a random alloy.", "The distances are means over each shared site's 6 nearest atoms.", "The formation energy is relative to fcc Sr (ferromagnetic in r²SCAN, unlike the real metal; the moments lower that metal by about 8 meV per Sr atom), fcc Ca, Co's fitted energy, W's fitted energy and O₂'s fitted energy."], "structure": {"cell": {"a": 5.766, "b": 5.747, "c": 5.75, "alpha": 119.89, "beta": 90.14, "gamma": 119.72}, "sites": [["Sr", "2i", 0.2504, 0.4953, 0.7448], [{"Co": 0.25, "Ca": 0.75}, "1a", 0, 0, 0], ["W", "1f", 0.5, 0, 0.5], ["O", "2i", 0.2234, 0.9865, 0.6828], ["O", "2i", 0.2761, 0.933, 0.1969], ["O", "2i", 0.3095, 0.5395, 0.3026]], "relaxed_in": "r²SCAN+U", "starting_structure": "one between the relaxed Sr2CoWO6 and Sr2CaWO6, both begun in the structure of Sr2CoWO6, which is a calculated one from the Materials Project"}, "values": {"band_gap_eV": 3.72, "mixing_energy_meV_per_atom": 2.4, "interaction_parameter_eV_per_shared_site": 0.13, "formation_energy_eV_per_atom": -2.939, "net_spin_moment_μB_per_atom": null, "mean_sizes_of_spin_moments_in_atomic_spheres_μB": {"Co": 2.65}, "density_g_per_cm3": 6.13, "volume_Å3_per_atom": 13.54, "volume_above_vegards_law_percent": 0.0, "mean_nearest_neighbour_distances_Å": {"Co–O": 2.15, "Ca–O": 2.28}}, "ground_state": {"method": "r²SCAN+U", "program": "dft", "energy_above_hull_meV_per_atom": 10}, "notes_on_the_results": {"notes": ["By a learned potential, Sr2CaWO6 would distort in this structure and gain 5 meV per atom. Its energy and volume leave that out, while the alloy's cell was free to distort, so the mixing energy may be too low, and the departure from Vegard's law may be the distortion's.", "Among measured and predicted phases the hull is of Sr2CaWO6 (P2_1/c) and Sr2CoWO6 (P2_1/c), and lies 8 meV per atom below the end members in this structure, from which the mixing energy is taken.", "The cell's spins were started in the antiferromagnetic order that was found for Sr2CoWO6, with its ions' orbitals filled as in the end members. No other start was tried, so a lower state may exist, and a real alloy's spins may be disordered. The mixing energy is taken from each end member's own lowest state, which for Sr2CaWO6 has no moments.", "The cell's net moment of 0.03 μB per atom doesn't count as a value, since it depends on how this one arrangement shares the atoms between the two directions of spin.", "The structure is the supercell's average, in Sr2CoWO6's symmetry, and the atoms lie up to 0.46 Å from its sites. A learned potential took the relaxation's first steps, and DFT finished it."]}, "run_times": {"this_property": ["The learned potential PET-OMat, first guess at the structure, which DFT may not use (10 atoms): 9 s on 4 vCPUs (Intel Xeon).", "r²SCAN+U single point (10 atoms, 4×4×4 k-mesh, spin-polarised): 15 s on 4 vCPUs (AMD EPYC).", "r²SCAN+U search for the lowest filling of the orbitals, 3 runs (spin-polarised, light settings): from 16 s (20 atoms, 12 k-points) to 66 s (10 atoms, 3×3×3 k-mesh) on 4 vCPUs (AMD EPYC), summing to 2.2 min.", "r²SCAN+U single point, 8 runs: from 8 s (10 atoms, 4×4×4 k-mesh, light settings) to 17 s (10 atoms, 4×4×4 k-mesh, spin-polarised) on 4 vCPUs (AMD EPYC), summing to 1.7 min.", "r²SCAN+U single point, 7 runs (20 atoms, 32 k-points, spin-polarised, light settings): 8 to 13 s each on 16 vCPUs (AMD EPYC), summing to 73 s.", "r²SCAN+U relaxation (10 atoms, 4×4×4 k-mesh, spin-polarised, 10 steps): 40 s on 4 vCPUs (AMD EPYC).", "r²SCAN+U relaxation, 5 runs (spin-polarised): from 10 s (10 atoms, 4×4×4 k-mesh, 2 steps) to 65 s (20 atoms, 196 k-points, 4 steps) on 16 vCPUs (AMD EPYC), summing to 2.6 min.", "r²SCAN+U single point with band energies, 3 runs (20 atoms, spin-polarised): from 11 s (24 k-points, bands at 13 k-points) to 51 s (196 k-points, bands at 155 k-points) on 16 vCPUs (AMD EPYC), summing to 90 s.", "r²SCAN+U+SOC single point with band energies (20 atoms, 24 k-points, bands at 13 k-points): 93 s on 16 vCPUs (AMD EPYC).", "The learned potential PET-MAD, first guess at the structure, which DFT may not use (20 atoms): 19 s on 4 vCPUs (AMD EPYC).", "r²SCAN+U single point, 4 runs: from 9 s (20 atoms, 32 k-points, spin-polarised) to 11 min (120 atoms, 36 k-points, spin-polarised) on 16 vCPUs (AMD EPYC), summing to 11 min.", "r²SCAN+U relaxation, 4 runs: from 10 s (20 atoms, 24 k-points, 5 steps) to 4.6 min (120 atoms, 8 k-points, spin-polarised, 5 steps) on 16 vCPUs (AMD EPYC), summing to 5.3 min.", "r²SCAN+U single point with band energies, 5 runs: from 12 s (10 atoms, 7×7×7 k-mesh, bands at 45 k-points) to 17 min (120 atoms, 36 k-points, bands at 56 k-points, spin-polarised) on 16 vCPUs (AMD EPYC), summing to 34 min.", "The learned potential PET-OMat, relaxations of the shaken end members, with the choice of their supercell (120 atoms): 3.4 min on 4 vCPUs (AMD EPYC).", "icet and the learned potential PET-OMat, search for a special quasirandom structure, and its relaxation to start DFT from (120 atoms): 1.7 min on 4 vCPUs (AMD EPYC).", "HSE06 single point with band energies (120 atoms, 4 k-points, bands at 1 k-point, spin-polarised): 5.7 min on 32 vCPUs (AMD EPYC).", "Together these used 19 vCPU-hours.", "Of these, the runs added for a random alloy's supercell (methods run: a learned potential, r²SCAN+U, HSE06) used 19 vCPU-hours.", "A calculation may also rest on runs that weren't added for it.", "Its runs, timed or not, include those on its pure end members."]}}